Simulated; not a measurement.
{"formula": "Ba3La2Cr2Ti3O15", "space_group": "Cmmm", "property": "electric field gradients and quadrupole couplings", "method": {"name": "r²SCAN+U (U = 1 eV on Cr and 1.4 eV on Ti)", "program": "dft", "known_error": "In our tests on 74 crystals, none a known magnet or with a U, 83 quadrupole couplings lay typically 10% from the measured ones, but small ones can be far off, and in four salts with nearly degenerate d orbitals Fe's Mössbauer splittings were mostly 1.6 to 3 times too large."}, "notes": ["The gradients are for atoms at rest. Vzz is the tensor's principal value of largest size. A coupling is the size of eQVzz/h, for the isotope's tabulated quadrupole moment Q (Stone, IAEA, INDC(NDS)-0833, 2021). A site's number counts its element's sites in the structure's order.", "The gradients are those of the magnetic state, whose order, uneven filling of the orbitals or slight distortion can give a site a gradient or an asymmetry that the structure's symmetry forbids. Where it makes a site's atoms differ, the largest is given. An NQR line leaves out the hyperfine field of that order, which would split it.", "The remaining notes are on the crystal's structure and ground state.", "In our tests on oxides, the gap in r²SCAN with a U missed measured ones by 0.5 eV on average, and was about as often too wide as too narrow.", "r²SCAN+U can choose the wrong magnetic order, or give one to a crystal that really has none."], "caution": "Some of these results are doubtful; see the notes after them.", "structure": {"cell": {"a": 5.611, "b": 27.81, "c": 3.951}, "sites": [["Ba", "2a", 0, 0, 0], ["Ba", "4i", 0, 0.3977, 0], ["La", "4i", 0, 0.2029, 0], ["Cr", "4j", 0, 0.2988, 0.5], ["Ti", "2c", 0.5, 0, 0.5], ["Ti", "4j", 0, 0.1025, 0.5], ["O", "2b", 0.5, 0, 0], ["O", "4f", 0.25, 0.25, 0.5], ["O", "4i", 0, 0.1042, 0], ["O", "4i", 0, 0.295, 0], ["O", "8q", 0.2366, 0.1533, 0.5], ["O", "8q", 0.2494, 0.4489, 0.5]], "relaxed_in": "r²SCAN+U (U = 1 eV on Cr and 1.4 eV on Ti)", "starting_structure": "a calculated one from the Materials Project"}, "values": {"sites": {"Ba1": {"Vzz_1e21_V_per_m2": 3.56, "asymmetry": 0.13, "isotope": "137Ba", "quadrupole_coupling_size_MHz": 20.3, "highest_NQR_line_MHz": 10.2}, "Ba2": {"Vzz_1e21_V_per_m2": -1.66, "asymmetry": 0.14, "isotope": "137Ba", "quadrupole_coupling_size_MHz": 9.48, "highest_NQR_line_MHz": 4.76}, "La": {"Vzz_1e21_V_per_m2": -5.35, "asymmetry": 0.8, "Vzz_axis": "along b (towards a neighbouring O)", "isotope": "139La", "quadrupole_coupling_size_MHz": 26.7, "highest_NQR_line_MHz": 5.33}, "Cr": {"Vzz_1e21_V_per_m2": -0.6, "asymmetry": 0.57, "isotope": "53Cr", "quadrupole_coupling_size_MHz": 2.16, "highest_NQR_line_MHz": 1.14}, "Ti1": {"Vzz_1e21_V_per_m2": -0.66, "asymmetry": 0.9, "isotope": "49Ti", "quadrupole_coupling_size_MHz": 3.94, "highest_NQR_line_MHz": 0.771}, "Ti2": {"Vzz_1e21_V_per_m2": -0.77, "asymmetry": 0.05, "isotope": "49Ti", "quadrupole_coupling_size_MHz": 4.58, "highest_NQR_line_MHz": 0.98}, "O1": {"Vzz_1e21_V_per_m2": 2.79, "asymmetry": 0.0, "isotope": "17O", "quadrupole_coupling_size_MHz": 1.73, "highest_NQR_line_MHz": 0.519}, "O2": {"Vzz_1e21_V_per_m2": 4.48, "asymmetry": 0.03, "isotope": "17O", "quadrupole_coupling_size_MHz": 2.77, "highest_NQR_line_MHz": 0.832}, "O3": {"Vzz_1e21_V_per_m2": 2.37, "asymmetry": 0.58, "isotope": "17O", "quadrupole_coupling_size_MHz": 1.47, "highest_NQR_line_MHz": 0.415}, "O4": {"Vzz_1e21_V_per_m2": 4.61, "asymmetry": 0.29, "isotope": "17O", "quadrupole_coupling_size_MHz": 2.86, "highest_NQR_line_MHz": 0.842}, "O5": {"Vzz_1e21_V_per_m2": 3.16, "asymmetry": 0.25, "isotope": "17O", "quadrupole_coupling_size_MHz": 1.96, "highest_NQR_line_MHz": 0.58}, "O6": {"Vzz_1e21_V_per_m2": 2.98, "asymmetry": 0.04, "isotope": "17O", "quadrupole_coupling_size_MHz": 1.84, "highest_NQR_line_MHz": 0.553}}}, "ground_state": {"method": "r²SCAN+U", "program": "dft", "energy_above_hull_meV_per_atom": 13, "magnetic_order": "antiferromagnetic"}, "notes_on_the_results": {"notes": ["Where the asymmetry is near 1, Vzz's sign and axis say little."]}, "run_times": {"this_property": ["r²SCAN+U single point with electric field gradients (50 atoms, 60 k-points, spin-polarised): 46 s on 16 vCPUs (AMD EPYC)."]}}